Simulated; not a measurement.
{"material": "amorphous Zr₂Al₂O₇", "defect": "Nb in place of Zr", "method": "These results are calculated by density functional theory, in the hybrid HSE06 unless a key names another functional. The film is modelled by 6 periodic cells, with no surface, which were chosen from 8 for a low energy and a wide gap. First the learned potential PET-MAD-S 1.6 quenched them from the melt at about 60 K/ps, with springs to keep hot anions from pairing. r²SCAN then aged each by keeping whichever of over 100 local disturbances lowered it, and r²SCAN+rVV10 relaxed it to zero stress. Plain r²SCAN then relaxed its atoms once more. Each site is a random Zr atom of a cell. The film only relaxes about the defect, and isn't melted or annealed with it, so an impurity that was there during growth may be bonded otherwise. Our plane-wave PAW DFT code relaxed each charge at fixed volume and spin, first in r²SCAN (500 eV) from distorted starts and from the neighbouring charges' structures, and then in HSE06 (450 eV) from the best of those, at Γ. Spin–orbit coupling and zero-point motion are left out. Charged cells have Kumagai and Oba's correction, and vertical levels that of Gake et al., both in our own code, with the film's dielectric constants from perturbation theory in r²SCAN, at Γ in one to three of its cells.", "known_error": "In our tests, mostly on vacancies, H and main-group guests in oxides and nitrides, a site's thermodynamic level in HSE06 moved by 0.05 eV in VASP at the same structures (root mean square), by 0.2 in a cell four times as large, and by 0.2 with 60% more starts, which moved a mean of six sites by 0.1. Most hardly moved, and a few by 1 eV or more. Those starts moved HSE06's vertical levels by 0.4 eV, and formation energies in both HSE06 and r²SCAN by 0.2, apart from two sites in Si₃N₄. Where we compared them, HSE06's gaps of such cells lay from about 1.5 eV under measured ones (SiO₂ and AlN) to about 1 over (Nb₂O₅), so whether a level near an edge is in a real film's gap isn't settled.", "check_against_measurements": "In HSE06, eleven vertical levels in amorphous oxides were 0.9 eV from measured absorption, photoemission and detrapping energies (root mean square), which misses our bar of 0.6, though an absorption also has the attraction that these leave out. The error in a change was 1.2 eV, against 2.1 for predicting none. HSE06's thermodynamic levels in two silicate glasses failed against redox potentials in melts: under 80% of pairs were in order, and changes were worse than predicting none. A melt compensates each charge and these cells don't, and the errors follow the defect's charge, by about 1 eV for each unit.", "definitions": "A level is the Fermi level at which two relaxed charges are equal in energy, whatever barrier lies between them. A vertical level keeps the atoms of its first charge, and has no attraction between electron and hole. Each method's edges are its own highest filled and lowest empty levels of the same cell with nothing added. They can be tail states, and they and the film's own traps can lie on the miscoordinated atoms that a fast quench leaves. U is the level at which a charge gains an electron less that at which it loses one. It is given only at sites where every carrier is on or beside the defect, and the spin on the Nb changes in both steps with no bond between anions made or broken, so its mean needn't be the difference of the mean levels. A carrier counts as spread if under about half of it lies in a sphere of 15 atoms' volume. So small a cell can't hold a shallow, hydrogen-like state. A state with no unpaired electron is spin-restricted. Each method has its own state of each charge, which is the lowest that it found, except that one with a spread carrier has to be 0.7 eV lower to count, and one with a carrier trapped elsewhere 0.5 eV. Charges that weren't tried can be lower, as the film itself can trap further carriers. A bond is any contact within 0.45 Å of the covalent radii's sum that no third atom bridges at over 80°. Formation energies have the Fermi level at the method's own valence edge, and exchange atoms with bcc Nb and ω-Zr. They leave out what the glass itself gained, where undoing the defect shows a gain. If the Nb held all the change, its formal valence would be the charge plus 4.", "charges_tried": ["+1", "0", "−1"], "sites": 6, "levels": [{"charges": "+1/0", "above_valence_edge_in_hse06_ev": {"mean": 3.68, "standard_deviation": 0.22, "sites": 6}, "below_conduction_edge_in_hse06_ev": {"mean": 1.59, "standard_deviation": 0.22, "sites": 6}, "above_valence_edge_by_site_in_hse06_ev": [3.73, 3.58, 3.43, 3.73, 3.57, 4.07], "above_valence_edge_in_r2scan_ev": {"mean": 3.0, "standard_deviation": 0.25, "sites": 6}}, {"charges": "0/−1", "above_valence_edge_in_hse06_ev": {"mean": 4.48, "standard_deviation": 0.28, "sites": 6}, "below_conduction_edge_in_hse06_ev": {"mean": 0.79, "standard_deviation": 0.31, "sites": 6}, "above_valence_edge_by_site_in_hse06_ev": [4.63, 4.48, 3.98, 4.81, 4.54, 4.44], "above_valence_edge_in_r2scan_ev": {"mean": 3.68, "standard_deviation": 0.23, "sites": 6}}], "vertical_levels": [{"from_charge": "+1", "to_charge": "0", "above_valence_edge_in_hse06_ev": {"mean": 4.87, "standard_deviation": 0.21, "sites": 6}, "below_conduction_edge_in_hse06_ev": {"mean": 0.41, "standard_deviation": 0.3, "sites": 6}, "above_valence_edge_by_site_in_hse06_ev": [4.75, 4.74, 5.08, 4.77, 4.68, 5.18], "notes_on_hse06": ["At 1 of the 6 sites it lies within the conduction band."]}, {"from_charge": "0", "to_charge": "+1", "above_valence_edge_in_hse06_ev": {"mean": 2.48, "standard_deviation": 0.25, "sites": 6}, "below_conduction_edge_in_hse06_ev": {"mean": 2.79, "standard_deviation": 0.24, "sites": 6}, "above_valence_edge_by_site_in_hse06_ev": [2.66, 2.43, 2.01, 2.67, 2.47, 2.65]}, {"from_charge": "0", "to_charge": "−1", "above_valence_edge_in_hse06_ev": {"mean": 5.37, "standard_deviation": 0.16, "sites": 3}, "below_conduction_edge_in_hse06_ev": {"mean": -0.02, "standard_deviation": 0.13, "sites": 3}, "above_valence_edge_by_site_in_hse06_ev": [5.53, 5.36, 5.22, null, null, null], "notes_on_hse06": ["At 1 of the 6 sites it lies within the conduction band.", "At 3 of the 6 sites there is no value, as a carrier lay away from the defect, the orbital nearest the gap wasn't the defect's, the changed state wasn't found on it, or a calculation failed. The mean leaves such sites out."]}, {"from_charge": "−1", "to_charge": "0", "above_valence_edge_in_hse06_ev": {"mean": 3.3, "standard_deviation": 0.45, "sites": 6}, "below_conduction_edge_in_hse06_ev": {"mean": 1.97, "standard_deviation": 0.42, "sites": 6}, "above_valence_edge_by_site_in_hse06_ev": [3.58, 3.54, 2.45, 3.68, 3.4, 3.15]}], "u_by_charge_in_hse06_ev": {"0": {"mean": 0.8, "standard_deviation": 0.28, "sites": 6}}, "states_in_hse06": [{"charge": "+1", "sites_where_it_is_the_lowest_of_the_charges_tried_somewhere_in_the_gap": 6, "sites_by_unpaired_electrons": {"0": 6}, "bonds_of_the_added_Nb": {"O": {"mean_number": 6.5, "mean_length_angstrom": 2.03}}, "formation_energy_in_r2scan_ev": {"mean": 0.16, "standard_deviation": 0.35, "sites": 6}}, {"charge": "0", "sites_by_where_its_carriers_lie": {"on or beside the defect": 6}, "sites_where_it_is_the_lowest_of_the_charges_tried_somewhere_in_the_gap": 6, "sites_by_unpaired_electrons": {"1": 6}, "sites_by_element_with_most_spin": {"Nb": 6}, "spin_on_the_added_Nb_where_the_state_has_unpaired_electrons": {"mean": 0.75, "standard_deviation": 0.04, "sites": 6}, "bonds_of_the_added_Nb": {"O": {"mean_number": 6.3, "mean_length_angstrom": 2.09}}, "formation_energy_in_r2scan_ev": {"mean": 3.16, "standard_deviation": 0.21, "sites": 6}}, {"charge": "−1", "sites_by_where_its_carriers_lie": {"on or beside the defect": 6}, "sites_where_it_is_the_lowest_of_the_charges_tried_somewhere_in_the_gap": 6, "sites_by_unpaired_electrons": {"2": 5, "0": 1}, "sites_by_element_with_most_spin": {"Nb": 5}, "spin_on_the_added_Nb_where_the_state_has_unpaired_electrons": {"mean": 1.47, "standard_deviation": 0.07, "sites": 5}, "bonds_of_the_added_Nb": {"O": {"mean_number": 6.2, "mean_length_angstrom": 2.14}}, "formation_energy_in_r2scan_ev": {"mean": 6.84, "standard_deviation": 0.26, "sites": 6}}], "film": {"cells": 6, "atoms_in_a_cell": {"Al": 20, "O": 70, "Zr": 20}, "atoms_of_all_its_cells_by_number_of_bonds_in_r2scan": {"Al": {"4": 47, "5": 56, "6": 17}, "O": {"2": 7, "3": 295, "4": 111, "5": 7}, "Zr": {"5": 6, "6": 38, "7": 58, "8": 18}}, "density_in_r2scan_rvv10_g_per_cm3": 4.6, "static_dielectric_constant_in_r2scan": 15.85, "electronic_dielectric_constant_in_r2scan": 3.96, "gap_in_hse06_ev": 5.27, "gap_in_r2scan_ev": 4.08, "cells_found_to_trap_one_hole_stably_with_nothing_added_in_hse06": "6 of 6", "level_of_that_hole_above_valence_edge_in_hse06_ev": {"mean": 0.92, "standard_deviation": 0.11, "sites": 6}, "cells_found_to_trap_one_electron_stably_with_nothing_added_in_hse06": "6 of 6", "level_of_that_electron_above_valence_edge_in_hse06_ev": {"mean": 4.69, "standard_deviation": 0.18, "sites": 6}}, "run_times": ["a batch of r²SCAN relaxations in our DFT code, 72 runs (110 atoms): 9 to 508 s each on 16 vCPUs (AMD EPYC).", "a batch of HSE06 relaxations in our DFT code, 32 runs (110 atoms): 30 to 442 s each on 16 vCPUs (AMD EPYC).", "a batch of HSE06 single points in our DFT code, 6 runs (110 atoms): 176 to 352 s each on 16 vCPUs (AMD EPYC)."]}